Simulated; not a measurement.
{"formula": "Ni5Ti(PO4)6", "space_group": "R3", "property": "electric field gradients and quadrupole couplings", "method": {"name": "r²SCAN+U (U = 2.4 eV on Ni and 1.4 eV on Ti)", "program": "our DFT code", "known_error": "In our tests on 74 crystals, none a known magnet or with a U, 83 quadrupole couplings lay typically 10% from the measured ones, but small ones can be far off, and in four salts with nearly degenerate d orbitals Fe's Mössbauer splittings were mostly 1.6 to 3 times too large."}, "notes": ["The gradients are for atoms at rest. Vzz is the tensor's principal value of largest size. A coupling is the size of eQVzz/h, for the isotope's tabulated quadrupole moment Q (Stone, IAEA, INDC(NDS)-0833, 2021). A site's number counts its element's sites in the structure's order.", "The gradients are those of the magnetic state, whose order, uneven filling of the orbitals or slight distortion can give a site a gradient or an asymmetry that the structure's symmetry forbids. Where it makes a site's atoms differ, the largest is given. An NQR line leaves out the hyperfine field of that order, which would split it.", "The remaining notes are on the crystal's structure and ground state.", "r²SCAN+U can choose the wrong magnetic order, or give one to a crystal that really has none."], "caution": "Some of these results are doubtful; see the notes after them.", "values": {"sites": {"Ni1": {"Vzz_1e21_V_per_m2": 0.08, "asymmetry": 0.0, "isotope": "61Ni", "quadrupole_coupling_size_MHz": 0.314, "highest_NQR_line_MHz": 0.157}, "Ni2": {"Vzz_1e21_V_per_m2": 0.1, "asymmetry": 0.0, "isotope": "61Ni", "quadrupole_coupling_size_MHz": 0.407, "highest_NQR_line_MHz": 0.203}, "Ni3": {"Vzz_1e21_V_per_m2": -1.01, "asymmetry": 0.0, "isotope": "61Ni", "quadrupole_coupling_size_MHz": 3.94, "highest_NQR_line_MHz": 1.97}, "Ni4": {"Vzz_1e21_V_per_m2": 0.95, "asymmetry": 0.0, "isotope": "61Ni", "quadrupole_coupling_size_MHz": 3.73, "highest_NQR_line_MHz": 1.86}, "Ni5": {"Vzz_1e21_V_per_m2": 0.19, "asymmetry": 0.0, "isotope": "61Ni", "quadrupole_coupling_size_MHz": 0.754, "highest_NQR_line_MHz": 0.377}, "Ti": {"Vzz_1e21_V_per_m2": 0.09, "asymmetry": 0.0, "Vzz_axis": "along c", "isotope": "49Ti", "quadrupole_coupling_size_MHz": 0.553, "highest_NQR_line_MHz": 0.119}, "P1": {"Vzz_1e21_V_per_m2": 1.99, "asymmetry": 0.75}, "P2": {"Vzz_1e21_V_per_m2": 1.65, "asymmetry": 0.4}, "O1": {"Vzz_1e21_V_per_m2": 9.91, "asymmetry": 0.75, "isotope": "17O", "quadrupole_coupling_size_MHz": 6.14, "highest_NQR_line_MHz": 1.69}, "O2": {"Vzz_1e21_V_per_m2": -9.92, "asymmetry": 0.66, "isotope": "17O", "quadrupole_coupling_size_MHz": 6.14, "highest_NQR_line_MHz": 1.72}, "O3": {"Vzz_1e21_V_per_m2": -10.6, "asymmetry": 0.27, "isotope": "17O", "quadrupole_coupling_size_MHz": 6.56, "highest_NQR_line_MHz": 1.94}, "O4": {"Vzz_1e21_V_per_m2": 8.74, "asymmetry": 0.93, "isotope": "17O", "quadrupole_coupling_size_MHz": 5.41, "highest_NQR_line_MHz": 1.45}, "O5": {"Vzz_1e21_V_per_m2": -11.4, "asymmetry": 0.21, "isotope": "17O", "quadrupole_coupling_size_MHz": 7.08, "highest_NQR_line_MHz": 2.1}, "O6": {"Vzz_1e21_V_per_m2": 9.58, "asymmetry": 0.15, "isotope": "17O", "quadrupole_coupling_size_MHz": 5.93, "highest_NQR_line_MHz": 1.77}, "O7": {"Vzz_1e21_V_per_m2": 9.23, "asymmetry": 0.63, "isotope": "17O", "quadrupole_coupling_size_MHz": 5.71, "highest_NQR_line_MHz": 1.61}, "O8": {"Vzz_1e21_V_per_m2": 9.29, "asymmetry": 0.59, "isotope": "17O", "quadrupole_coupling_size_MHz": 5.75, "highest_NQR_line_MHz": 1.63}}}, "structure": {"cell": {"a": 8.495, "c": 20.28}, "sites": [["Ni", "3a", 0, 0, 0], ["Ni", "3a", 0, 0, 0.1398], ["Ni", "3a", 0, 0, 0.2798], ["Ni", "3a", 0, 0, 0.5017], ["Ni", "3a", 0, 0, 0.6417], ["Ti", "3a", 0, 0, 0.7856], ["P", "9b", 0.0009, 0.3006, 0.8917], ["P", "9b", 0.0384, 0.6704, 0.0591], ["O", "9b", -0.0118, 0.7965, 0.454], ["O", "9b", -0.009, 0.8218, 0.067], ["O", "9b", 0.0389, 0.2228, 0.9546], ["O", "9b", 0.0413, 0.1929, 0.5704], ["O", "9b", 0.1434, 0.6879, 0.9955], ["O", "9b", 0.1498, 0.4732, 0.499], ["O", "9b", 0.1539, 0.4931, 0.8784], ["O", "9b", 0.179, 0.7014, 0.3838]], "relaxed_in": "r²SCAN+U (U = 2.4 eV on Ni and 1.4 eV on Ti)", "starting_structure": "a calculated one from the Materials Project"}, "ground_state": {"method": "r²SCAN+U", "program": "our DFT code", "energy_above_hull_meV_per_atom": 126, "magnetic_order": "ferrimagnetic"}, "notes_on_the_results": {"notes": ["The gradient at Ni1, Ni2, Ni3, Ni4 and Ni5 is less sure than the known error says. In our repeats of gradients over 0.3 × 10²¹ V/m² that passed our other checks, our DFT code's and VASP's sizes differed by over a quarter at 17 of 48 sites of Ni and 12 of 44 of Ir, against 4% of all others.", "At Ni1, Ni2, Ni3, Ni4, Ni5, P1, P2, O1, O2, O3, O4, O5, O6, O7 and O8, a coarser mesh of k-points may change the gradient by up to a quarter, or by 0.04 × 10²¹ V/m² where it is small.", "Where the asymmetry is near 1, Vzz's sign and axis say little.", "The remaining notes are on the crystal's structure and ground state.", "The Ni ions lie on a symmetry axis and, by a rough count from the net moment, may have their d level partly filled, and no run started from a Jahn–Teller distortion that alternates from ion to ion. So r²SCAN+U could have missed a gap that needs such a distortion, or an order of the orbitals or charges.", "The electrons with a U may settle in several states, and this is the lowest that a search found in this cell.", "The ground state's Fermi level lies about 0.6 eV below a gap of about 2.6 eV, with 4 holes between them for every 36 atoms.", "The crystal comes out as a metal with its U, which suits insulators: a U favours moments, and an order of charges or orbitals that would open a gap can be missed."]}, "run_times": {"this_property": ["Our DFT code, r²SCAN+U single point with electric field gradients, 2 runs (36 atoms, spin-polarised): 1.7 min (5×5×5 k-mesh) and 2.9 min (6×6×6 k-mesh) on 16 vCPUs (AMD EPYC)."]}}